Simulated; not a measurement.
{"series": "Ions by the loss of F from RuMeFₙ, in the gas", "what_changes": "the number of F ligands, n", "about": "These values are gathered from the members' own records, and the series may have further members that aren't given here. A pair of members is compared in the methods that have both. The methods disagree on it if two put it in opposite orders, each by more than any stated margin, and it's otherwise too close to tell if one is within that margin. Signs are counted likewise. A percentage is null where the mean size is within the margin. Agreement between methods doesn't show that they're right.", "quantities": [{"quantity": "the threshold at 0 K of dissociative attachment, with the electron on what is lost, in eV", "methods_and_checks": ["A threshold is the least energy that an electron has to bring for the parts at rest, with no barrier or resonance calculated, and a negative one means that the step gives out energy. Single points in PySCF, in a triple-zeta basis with diffuse functions (quadruple zeta for CCSD(T)), on ωB97X-D3(BJ) structures, with a shared spin–orbit shift and, unless the value is vertical, zero-point energy. A member may never have been made. Each ion has the lowest form that any start reached. Other isomers weren't searched for, and may lie lower. Thresholds of attachment aren't checked against measurements."], "members": [{"member": "e⁻ + RuMeF → RuMe + F⁻", "ωB97M-V": 1.21, "PBE0-D3(BJ)": 1.27, "r²SCAN-D4": 1.42, "B2GP-PLYP-D3(BJ)": 1.17, "CCSD(T)": 1.34}, {"member": "e⁻ + RuMeF2 → RuMeF + F⁻", "ωB97M-V": 1.34, "PBE0-D3(BJ)": 1.42, "r²SCAN-D4": 1.66, "B2GP-PLYP-D3(BJ)": 1.32, "CCSD(T)": 1.34}, {"member": "e⁻ + RuMeF3 → RuMeF2 + F⁻", "note": "The singlet of RuMeF3 lies too close to its triplet to be sure of its spin.", "ωB97M-V": -0.09, "PBE0-D3(BJ)": -0.02, "r²SCAN-D4": 0.27, "B2GP-PLYP-D3(BJ)": -0.16, "CCSD(T)": -0.13}], "agreement": {"margin": 0.05, "all methods": {"on_each_member's_sign": {"agree": 2, "disagree": 1}, "on_each_pair's_order": {"agree": 2, "disagree": 0, "too_close_to_tell": 1}}, "PBE0-D3(BJ) against ωB97M-V": {"on_each_member's_sign": {"agree": 2, "disagree": 0, "too_close_to_tell": 1}, "on_each_pair's_order": {"agree": 3, "disagree": 0}, "mean_difference": 0.07, "mean_absolute_difference_as_percent_of_the_mean_size": 8.0, "mean_absolute_difference_in_changes_between_members_as_percent_of_their_mean_size": 1.4}, "r²SCAN-D4 against ωB97M-V": {"on_each_member's_sign": {"agree": 2, "disagree": 1}, "on_each_pair's_order": {"agree": 3, "disagree": 0}, "mean_difference": 0.297, "mean_absolute_difference_as_percent_of_the_mean_size": 33.7, "mean_absolute_difference_in_changes_between_members_as_percent_of_their_mean_size": 10.5}, "B2GP-PLYP-D3(BJ) against ωB97M-V": {"on_each_member's_sign": {"agree": 3, "disagree": 0}, "on_each_pair's_order": {"agree": 3, "disagree": 0}, "mean_difference": -0.0433, "mean_absolute_difference_as_percent_of_the_mean_size": 4.9, "mean_absolute_difference_in_changes_between_members_as_percent_of_their_mean_size": 3.5}, "CCSD(T) against ωB97M-V": {"on_each_member's_sign": {"agree": 3, "disagree": 0}, "on_each_pair's_order": {"agree": 2, "disagree": 0, "too_close_to_tell": 1}, "mean_difference": 0.03, "mean_absolute_difference_as_percent_of_the_mean_size": 6.4, "mean_absolute_difference_in_changes_between_members_as_percent_of_their_mean_size": 11.9}}}, {"quantity": "the threshold at 0 K of dissociative ionisation, in eV", "methods_and_checks": ["A threshold is the least energy that an electron has to bring for the parts at rest, with no barrier or resonance calculated, and a negative one means that the step gives out energy. Single points in PySCF, in a triple-zeta basis with diffuse functions (quadruple zeta for CCSD(T)), on ωB97X-D3(BJ) structures, with a shared spin–orbit shift and, unless the value is vertical, zero-point energy. A member may never have been made. Each ion has the lowest form that any start reached. Other isomers weren't searched for, and may lie lower. The check that follows covers only the members that are marked as within it. On 16 measured thresholds of dissociative ionisation (of halomethanes, three hydrides and three carbonyls), ωB97M-V is off by a mean of 0.25 eV (2.1%), which passes the limit of 3% that was set beforehand, as do its trends."], "members": [{"member": "e⁻ + RuMeF → RuMe⁺ + F + 2 e⁻", "note": "The triplet of RuMe⁺ lies too close to its quintet to be sure of its spin.", "ωB97M-V": 12.05, "PBE0-D3(BJ)": 11.95, "r²SCAN-D4": 12.16, "B2GP-PLYP-D3(BJ)": 11.96, "CCSD(T)": 12.1}, {"member": "e⁻ + RuMeF2 → RuMeF⁺ + F + 2 e⁻", "ωB97M-V": 13.09, "PBE0-D3(BJ)": 13.03, "r²SCAN-D4": 13.2, "B2GP-PLYP-D3(BJ)": 13.17, "CCSD(T)": 13.22}, {"member": "e⁻ + RuMeF3 → RuMeF2⁺ + F + 2 e⁻", "note": "The singlet of RuMeF3 lies too close to its triplet to be sure of its spin. The triplet of RuMeF2⁺ lies too close to its quintet to be sure of its spin.", "ωB97M-V": 13.0, "PBE0-D3(BJ)": 12.75, "r²SCAN-D4": 12.85, "B2GP-PLYP-D3(BJ)": 12.83, "CCSD(T)": 12.85}], "agreement": {"margin": 0.05, "all methods": {"on_each_member's_sign": {"agree": 3, "disagree": 0}, "on_each_pair's_order": {"agree": 3, "disagree": 0}}, "PBE0-D3(BJ) against ωB97M-V": {"on_each_member's_sign": {"agree": 3, "disagree": 0}, "on_each_pair's_order": {"agree": 3, "disagree": 0}, "mean_difference": -0.137, "mean_absolute_difference_as_percent_of_the_mean_size": 1.1, "mean_absolute_difference_in_changes_between_members_as_percent_of_their_mean_size": 18.3}, "r²SCAN-D4 against ωB97M-V": {"on_each_member's_sign": {"agree": 3, "disagree": 0}, "on_each_pair's_order": {"agree": 3, "disagree": 0}, "mean_difference": 0.0233, "mean_absolute_difference_as_percent_of_the_mean_size": 1.0, "mean_absolute_difference_in_changes_between_members_as_percent_of_their_mean_size": 25.0}, "B2GP-PLYP-D3(BJ) against ωB97M-V": {"on_each_member's_sign": {"agree": 3, "disagree": 0}, "on_each_pair's_order": {"agree": 3, "disagree": 0}, "mean_difference": -0.06, "mean_absolute_difference_as_percent_of_the_mean_size": 0.9, "mean_absolute_difference_in_changes_between_members_as_percent_of_their_mean_size": 24.0}, "CCSD(T) against ωB97M-V": {"on_each_member's_sign": {"agree": 3, "disagree": 0}, "on_each_pair's_order": {"agree": 3, "disagree": 0}, "mean_difference": 0.01, "mean_absolute_difference_as_percent_of_the_mean_size": 0.9, "mean_absolute_difference_in_changes_between_members_as_percent_of_their_mean_size": 26.9}}}, {"quantity": "the threshold at 0 K of dissociative attachment, with the electron on what remains, in eV", "methods_and_checks": ["A threshold is the least energy that an electron has to bring for the parts at rest, with no barrier or resonance calculated, and a negative one means that the step gives out energy. Single points in PySCF, in a triple-zeta basis with diffuse functions (quadruple zeta for CCSD(T)), on ωB97X-D3(BJ) structures, with a shared spin–orbit shift and, unless the value is vertical, zero-point energy. A member may never have been made. Each ion has the lowest form that any start reached. Other isomers weren't searched for, and may lie lower. Thresholds of attachment aren't checked against measurements."], "members": [{"member": "e⁻ + RuMeF → RuMe⁻ + F", "note": "In ωB97M-V, RuMe⁻ is a mixture of spins (⟨S²⟩ is 2.24, against 2.00 for a pure triplet), and no energy is corrected for that.", "ωB97M-V": 3.85, "PBE0-D3(BJ)": 3.85, "r²SCAN-D4": 3.93, "B2GP-PLYP-D3(BJ)": 3.93, "CCSD(T)": 3.85}, {"member": "e⁻ + RuMeF2 → RuMeF⁻ + F", "note": "RuMeF⁻ keeps 1 imaginary mode, of up to 73i cm⁻¹, which pushing the atoms that way didn't remove.", "ωB97M-V": 2.82, "PBE0-D3(BJ)": 3.0, "r²SCAN-D4": 3.28, "B2GP-PLYP-D3(BJ)": 2.84, "CCSD(T)": 2.84}, {"member": "e⁻ + RuMeF3 → RuMeF2⁻ + F", "note": "The singlet of RuMeF3 lies too close to its triplet to be sure of its spin.", "ωB97M-V": 1.3, "PBE0-D3(BJ)": 1.45, "r²SCAN-D4": 1.82, "B2GP-PLYP-D3(BJ)": 1.32, "CCSD(T)": 1.3}], "agreement": {"margin": 0.05, "all methods": {"on_each_member's_sign": {"agree": 3, "disagree": 0}, "on_each_pair's_order": {"agree": 3, "disagree": 0}}, "PBE0-D3(BJ) against ωB97M-V": {"on_each_member's_sign": {"agree": 3, "disagree": 0}, "on_each_pair's_order": {"agree": 3, "disagree": 0}, "mean_difference": 0.11, "mean_absolute_difference_as_percent_of_the_mean_size": 4.1, "mean_absolute_difference_in_changes_between_members_as_percent_of_their_mean_size": 7.1}, "r²SCAN-D4 against ωB97M-V": {"on_each_member's_sign": {"agree": 3, "disagree": 0}, "on_each_pair's_order": {"agree": 3, "disagree": 0}, "mean_difference": 0.353, "mean_absolute_difference_as_percent_of_the_mean_size": 13.3, "mean_absolute_difference_in_changes_between_members_as_percent_of_their_mean_size": 17.3}, "B2GP-PLYP-D3(BJ) against ωB97M-V": {"on_each_member's_sign": {"agree": 3, "disagree": 0}, "on_each_pair's_order": {"agree": 3, "disagree": 0}, "mean_difference": 0.04, "mean_absolute_difference_as_percent_of_the_mean_size": 1.5, "mean_absolute_difference_in_changes_between_members_as_percent_of_their_mean_size": 2.4}, "CCSD(T) against ωB97M-V": {"on_each_member's_sign": {"agree": 3, "disagree": 0}, "on_each_pair's_order": {"agree": 3, "disagree": 0}, "mean_difference": 0.00667, "mean_absolute_difference_as_percent_of_the_mean_size": 0.3, "mean_absolute_difference_in_changes_between_members_as_percent_of_their_mean_size": 0.8}}}]}